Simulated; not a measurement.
{"material": "amorphous SiO₂/largely crystalline HfO₂ with an oxide layer of Ce, at 3.6×10¹⁴ cations/cm²", "family": "thinner and thicker dipole layers between amorphous silica and largely crystalline hafnia", "design": {"dopant": "Ce", "codopant": null, "share": 50, "cations": 4}, "added_cations_1e14_per_cm2": {"Ce": 3.63}, "method": "Learned potentials made this structure. NEP89 quenched the two films, and PET-MAD relaxed them, and then, with every mass set to 25 u, melted the middle of the stack at 5000 K, held it at 3200 K for 4.5 ps, cooled it to 1400 K in 9 ps and then to 100 K, and relaxed it. r²SCAN at 500 eV (PAW, Γ point, dipole correction) then relaxed it for up to 12 steps, towards 0.12 eV/Å. Atoms tagged 0 stayed where the potentials put them, and those tagged 2 moved as one body. The undoped stacks' and crystalline oxides' values were calculated beforehand in the DFT code, with the same PAW files. A threshold shift is the vacuum step of a blank, which is the same stack with a layer of HfO₂, less this stack's. The blank's layer has as many cations as this one. What HSE06 adds to the blank is taken from a blank with eight. No cell was tested for whether bonds still join the silica to the hafnia.", "check_against_measurements": "At this dose the method failed its check. With La, Al and Y, mean shifts from the blank were 0.165 V off, where predicting no shift gives 0.166, though the three came out in the measured order. From the stack with no layer, which wasn't the check's zero, they were 0.05 V off. The measured values were interpolated or scaled from other doses, and the other elements and quantities are unchecked at this one. No measured shift was compared for Ce.", "limits": "There is no silicon channel, gate metal or fixed charge, and the layer was put at the interface by hand. The potentials have no explicit long-range electrostatics. PET-MAD's energies favour large dipoles more than r²SCAN's do, so it probably exaggerates differences between layers. The slab's free faces can set its gap. The melt's height is fixed by an assumed volume for each oxide, which the added thickness mostly repeats.", "note": "This is one small glass. Its step scatters from glass to glass by 0.6 to 1.2 V, depending on the layer, so only the mean of many is a prediction. A state's shares are as the DFT code divides it among the atoms, and another division would give other shares.", "zero_of_the_shifts": "The blank only adds HfO₂ to HfO₂, which should shift nothing, yet its vacuum step lies 0.21 ± 0.05 V from that of the stack with no layer, for an unknown cause. So the zero of these shifts is unsure by about that much, and those from the blank were mostly more negative than the measured ones.", "threshold_shift_of_all_cells_V": {"mean": -0.343, "standard_error": 0.061, "cells": 125, "mean_from_the_stack_with_no_layer": -0.133}, "r2SCAN": {"vacuum_step_hafnia_less_silica_eV": -0.262, "slab_gap_eV": 0.781, "highest_filled_state_shares": {"O": 0.94, "Si": 0.0, "Hf": 0.05, "Ce": 0.01}, "lowest_empty_state_shares": {"O": 0.03, "Si": 0.0, "Hf": 0.0, "Ce": 0.97}, "threshold_shift_V": -0.063, "largest_force_left_eV_per_angstrom": 0.642, "dopants": {"Ce": {"effective_coordination_number": 4.26, "oxygen_bond_angstrom": 2.168, "share_of_its_oxygens_on_Si": 0.33, "share_of_its_oxygens_on_Hf": 0.72}}, "Si_O_Si_bridges": 42, "oxygens_on_one_Si": 12, "O_O_bonds": 0}, "structure_from_the_learned_potentials": {"cell_angstrom": [10.5, 10.5, 28.0], "elements": "O Si O O O O Si O O O Si O O O Si O O Si O Si O Si O O O Si O Si Si O Si Si O O O O Si O O O O O Si O O O O O Si Si Si Si O O O O O O O O Si O O Si Si Si O O Si O Si O Hf O O O Hf Hf Hf O O O Hf Hf O O O Hf Hf O O Hf O O O O Hf O O Hf Hf Hf O O O O O O Hf O Hf O O O O O Hf O Hf Hf O Hf O Hf O O O O O O Hf O Hf O O O O O Hf Hf O O O O Ce O O Ce O O O Ce O O O Ce", "tags": "101011110110010110111010100010111101110000100001001010100100000101101100222222211122122112121111122112221122211121212121212121212211221212111211111111111111", "positions_angstrom": [[5.152, 0.816, 13.142], [9.276, 6.598, 8.738], [1.245, 10.055, 10.106], [2.996, 5.014, 5.021], [8.028, 2.633, 10.857], [6.485, 6.672, 14.454], [8.935, 3.613, 11.752], [9.018, 0.283, 10.371], [1.563, 6.036, 6.752], [8.902, 6.561, 10.307], [0.048, 0.392, 10.963], [9.256, 2.443, 7.305], [2.486, 1.594, 8.745], [7.937, 7.589, 12.579], [8.118, 1.306, 7.194], [5.42, 7.427, 11.926], [4.079, 5.236, 12.044], [5.619, 5.34, 8.292], [9.607, 3.016, 13.088], [2.704, 0.282, 9.721], [9.349, 5.669, 15.783], [3.418, 9.474, 7.275], [10.065, 2.789, 15.646], [8.483, 7.932, 8.22], [3.529, 0.495, 11.085], [4.455, 5.193, 5.724], [5.246, 6.572, 5.362], [1.819, 4.564, 6.088], [6.325, 0.294, 14.138], [4.248, 5.209, 7.382], [2.723, 0.584, 15.798], [0.864, 3.382, 10.167], [3.161, 7.19, 10.566], [10.156, 4.221, 10.843], [0.328, 7.123, 8.684], [10.228, 6.344, 12.695], [6.395, 7.678, 13.181], [2.341, 3.924, 10.483], [0.644, 3.569, 8.593], [4.739, 2.2, 7.438], [10.146, 8.079, 6.31], [4.772, 8.794, 6.699], [8.8, 6.365, 11.922], [6.522, 4.073, 7.773], [7.016, 1.912, 6.16], [3.622, 9.763, 8.878], [6.17, 6.789, 7.82], [6.246, 0.734, 10.822], [5.922, 2.996, 6.682], [5.887, 7.631, 6.446], [7.661, 1.204, 10.192], [8.675, 8.676, 6.794], [2.986, 9.642, 15.155], [8.685, 10.321, 6.843], [0.613, 1.892, 10.744], [0.257, 4.085, 5.985], [2.465, 3.141, 6.61], [8.063, 4.93, 12.174], [2.119, 8.528, 7.128], [7.323, 1.287, 8.609], [10.026, 3.853, 7.439], [3.101, 0.407, 6.542], [5.366, 3.873, 5.422], [4.495, 6.412, 11.036], [0.922, 7.451, 7.191], [4.9, 1.212, 11.619], [4.567, 2.783, 11.448], [9.201, 5.213, 7.839], [3.351, 3.825, 11.765], [5.317, 5.589, 9.855], [3.167, 1.871, 7.29], [7.318, 8.254, 5.956], [9.737, 2.401, 21.45], [8.382, 9.405, 22.91], [3.131, 5.901, 22.92], [8.382, 5.901, 22.911], [9.75, 5.9, 21.443], [7.08, 4.148, 22.549], [9.75, 9.402, 21.441], [9.518, 6.129, 19.22], [2.729, 1.921, 14.948], [1.437, 4.982, 15.26], [1.835, 7.651, 22.55], [7.087, 7.652, 22.541], [0.718, 4.12, 17.826], [8.323, 0.665, 20.96], [5.932, 2.403, 22.978], [0.09, 2.222, 17.632], [8.109, 7.791, 18.896], [3.074, 4.144, 20.969], [1.867, 9.446, 18.518], [1.827, 0.653, 22.557], [3.55, 3.89, 17.078], [2.225, 7.75, 13.326], [3.816, 5.952, 14.99], [9.413, 7.827, 17.331], [5.371, 2.364, 16.858], [0.68, 2.401, 22.979], [5.602, 4.149, 21.165], [10.269, 4.442, 14.545], [2.674, 4.035, 18.842], [4.498, 5.902, 21.447], [0.354, 4.149, 21.167], [5.942, 5.906, 22.97], [6.305, 4.15, 17.403], [9.481, 2.195, 19.257], [3.086, 7.653, 20.965], [5.601, 0.655, 21.165], [4.485, 2.403, 21.456], [7.052, 9.401, 18.924], [3.181, 0.579, 18.934], [4.312, 5.917, 19.25], [5.943, 9.4, 22.971], [2.45, 3.579, 13.042], [5.612, 7.653, 21.153], [7.843, 0.686, 13.666], [7.08, 0.654, 22.548], [9.325, 0.537, 17.238], [4.497, 9.403, 21.449], [0.191, 9.425, 17.408], [3.123, 2.404, 22.938], [2.766, 7.646, 15.364], [8.324, 4.142, 20.961], [3.201, 3.912, 14.901], [0.69, 5.905, 22.974], [1.736, 2.059, 18.755], [3.131, 9.404, 22.921], [4.16, 2.429, 19.292], [0.354, 0.656, 21.166], [3.072, 0.665, 20.97], [0.177, 6.027, 17.621], [4.263, 9.393, 19.385], [1.829, 4.148, 22.556], [8.374, 2.403, 22.929], [0.143, 10.282, 12.435], [0.364, 7.652, 21.156], [4.005, 7.596, 16.98], [8.337, 7.654, 20.956], [8.049, 0.622, 18.874], [3.252, 7.633, 18.838], [1.842, 6.124, 18.743], [0.69, 9.399, 22.972], [6.645, 1.673, 18.165], [5.149, 3.578, 15.159], [1.372, 7.792, 11.635], [3.797, 0.868, 17.02], [9.634, 9.353, 19.265], [8.278, 7.602, 15.472], [1.168, 0.565, 16.425], [6.093, 0.882, 15.591], [9.707, 9.32, 15.227], [9.781, 0.778, 14.422], [6.306, 9.124, 13.95], [7.053, 7.112, 17.214], [1.196, 7.643, 16.564], [5.376, 5.658, 16.605]]}, "structure_after_r2SCAN": {"cell_angstrom": [10.5, 10.5, 28.0], "elements": "O Si O O O O Si O O O Si O O O Si O O Si O Si O Si O O O Si O Si Si O Si Si O O O O Si O O O O O Si O O O O O Si Si Si Si O O O O O O O O Si O O Si Si Si O O Si O Si O Hf O O O Hf Hf Hf O O O Hf Hf O O O Hf Hf O O Hf O O O O Hf O O Hf Hf Hf O O O O O O Hf O Hf O O O O O Hf O Hf Hf O Hf O Hf O O O O O O Hf O Hf O O O O O Hf Hf O O O O Ce O O Ce O O O Ce O O O Ce", "tags": "101011110110010110111010100010111101110000100001001010100100000101101100222222211122122112121111122112221122211121212121212121212211221212111211111111111111", "positions_angstrom": [[5.126, 0.742, 13.177], [9.276, 6.598, 8.738], [1.3, 10.086, 10.147], [2.996, 5.014, 5.021], [8.118, 2.821, 10.703], [6.211, 6.363, 14.172], [9.06, 3.66, 11.738], [9.086, 0.385, 10.392], [1.563, 6.036, 6.752], [8.586, 6.348, 10.157], [0.102, 0.421, 11.004], [9.256, 2.443, 7.305], [2.486, 1.594, 8.745], [7.769, 7.568, 12.485], [8.118, 1.306, 7.194], [5.277, 7.415, 11.776], [4.091, 5.14, 12.069], [5.619, 5.34, 8.292], [9.445, 2.76, 13.02], [2.748, 0.306, 9.729], [8.859, 4.908, 15.914], [3.418, 9.474, 7.275], [9.479, 1.783, 15.785], [8.483, 7.932, 8.22], [3.629, 0.498, 11.063], [4.455, 5.193, 5.724], [5.246, 6.572, 5.362], [1.819, 4.564, 6.088], [6.088, -0.002, 14.265], [4.248, 5.209, 7.382], [2.231, -0.098, 15.889], [0.971, 3.376, 10.166], [3.063, 7.021, 10.498], [10.366, 4.262, 10.962], [0.328, 7.123, 8.684], [10.247, 7.025, 12.034], [6.228, 7.55, 13.06], [2.485, 3.814, 10.476], [0.644, 3.569, 8.593], [4.739, 2.2, 7.438], [10.146, 8.079, 6.31], [4.772, 8.794, 6.699], [8.764, 6.517, 11.756], [6.522, 4.073, 7.773], [7.016, 1.912, 6.16], [3.622, 9.763, 8.878], [6.17, 6.789, 7.82], [6.418, 0.745, 10.928], [5.922, 2.996, 6.682], [5.887, 7.631, 6.446], [7.739, 1.312, 10.184], [8.675, 8.676, 6.794], [2.474, 8.978, 15.201], [8.685, 10.321, 6.843], [0.691, 1.905, 10.802], [0.257, 4.085, 5.985], [2.465, 3.141, 6.61], [8.41, 5.034, 12.368], [2.119, 8.528, 7.128], [7.323, 1.287, 8.609], [10.026, 3.853, 7.439], [3.101, 0.407, 6.542], [5.366, 3.873, 5.422], [4.413, 6.285, 10.987], [0.922, 7.451, 7.191], [5.017, 1.176, 11.643], [4.794, 2.75, 11.368], [9.201, 5.213, 7.839], [3.506, 3.675, 11.759], [5.285, 5.495, 9.845], [3.167, 1.871, 7.29], [7.318, 8.254, 5.956], [9.291, 1.559, 21.58], [7.936, 8.563, 23.04], [2.685, 5.059, 23.05], [7.936, 5.058, 23.042], [9.304, 5.058, 21.573], [6.634, 3.306, 22.679], [9.304, 8.56, 21.571], [9.096, 5.295, 19.343], [2.099, 1.226, 15.001], [0.952, 4.038, 15.257], [1.389, 6.808, 22.68], [6.641, 6.809, 22.671], [0.164, 3.266, 17.859], [7.877, -0.177, 21.09], [5.486, 1.561, 23.108], [-0.434, 1.351, 17.799], [7.685, 6.925, 19.045], [2.628, 3.301, 21.099], [1.398, 8.632, 18.643], [1.381, -0.189, 22.687], [3.015, 3.108, 17.286], [2.231, 7.092, 13.415], [3.353, 5.198, 15.265], [8.964, 6.991, 17.438], [4.896, 1.631, 17.187], [0.233, 1.559, 23.109], [5.156, 3.306, 21.295], [9.707, 3.476, 14.865], [2.09, 3.119, 19.002], [4.051, 5.059, 21.577], [-0.092, 3.306, 21.297], [5.496, 5.064, 23.1], [5.799, 3.351, 17.851], [8.983, 1.338, 19.396], [2.64, 6.811, 21.096], [5.155, -0.187, 21.295], [4.039, 1.56, 21.586], [6.592, 8.502, 19.035], [2.729, -0.254, 19.064], [3.938, 5.231, 19.329], [5.497, 8.557, 23.101], [2.723, 3.108, 13.002], [5.166, 6.81, 21.283], [7.663, 0.318, 13.935], [6.634, -0.188, 22.679], [8.85, -0.366, 17.384], [4.051, 8.561, 21.579], [-0.268, 8.579, 17.538], [2.677, 1.562, 23.068], [2.412, 6.943, 15.512], [7.878, 3.3, 21.091], [2.84, 3.186, 14.981], [0.244, 5.062, 23.104], [1.218, 1.201, 18.912], [2.685, 8.562, 23.051], [3.672, 1.596, 19.386], [-0.093, -0.187, 21.296], [2.626, -0.177, 21.101], [-0.259, 5.216, 17.741], [3.791, 8.579, 19.507], [1.383, 3.306, 22.686], [7.928, 1.561, 23.059], [0.151, 10.188, 12.437], [-0.082, 6.81, 21.287], [3.557, 6.954, 17.157], [7.891, 6.811, 21.086], [7.572, -0.274, 19.031], [2.735, 6.871, 18.985], [1.406, 5.234, 18.854], [0.243, 8.556, 23.103], [6.129, 0.763, 18.417], [4.732, 2.892, 15.517], [1.607, 7.982, 11.792], [3.279, 0.15, 17.118], [9.189, 8.474, 19.392], [7.732, 6.808, 15.619], [0.691, -0.232, 16.564], [5.694, 0.358, 15.745], [9.328, 8.476, 15.295], [9.593, -0.114, 14.551], [5.976, 8.88, 13.94], [6.601, 6.253, 17.327], [0.792, 6.809, 16.662], [4.779, 4.854, 17.111]]}, "run_times": ["melt and quench of 2 cells with the learned potential PET-MAD, 64 runs (156 atoms): 2,606 to 5,207 s each on 4 vCPUs (AMD EPYC, Intel Xeon).", "r²SCAN relaxation, 128 runs (156 atoms): 310 to 4,120 s each on 16 vCPUs (AMD EPYC, Intel Xeon).", "HSE06 single point, 4 runs (156 atoms): 414 to 1,351 s each on 16 vCPUs (AMD EPYC)."]}